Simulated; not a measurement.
{"formula": "Y3Rh2In3", "space_group": "P-62m", "property": "electric field gradients and quadrupole couplings", "method": {"name": "r²SCAN", "program": "dft", "known_error": "In our tests on 74 crystals, 83 quadrupole couplings of various elements lay typically 10% from the measured ones, and within 25% four times in five, though small ones can be far off."}, "notes": ["The gradients are for atoms at rest. Vzz is the tensor's principal value of largest size. A coupling is the size of eQVzz/h, for the isotope's tabulated quadrupole moment Q (Stone, IAEA, INDC(NDS)-0833, 2021).", "Spin–orbit coupling is left out, which can move the gradients at and beside In. In our tests it moved some heavy elements' by next to nothing, and Bi's in Bi₂Se₃ by over half."], "caution": "Some of these results are doubtful; see the notes after them.", "values": {"sites": {"Y": {"Vzz_1e21_V_per_m2": 6.46, "asymmetry": 0.28}, "Rh": {"Vzz_1e21_V_per_m2": 12.2, "asymmetry": 0.0}, "In": {"Vzz_1e21_V_per_m2": -10.2, "asymmetry": 0.69, "Vzz_axis": "at right angles to c", "isotope": "115In", "quadrupole_coupling_size_MHz": 191, "highest_NQR_line_MHz": 30.5}}}, "structure": {"cell": {"a": 7.527, "c": 3.714}, "sites": [["Y", "3f", 0.4194, 0, 0], ["Rh", "2d", "1/3", "2/3", 0.5], ["In", "3g", 0.7637, 0, 0.5]], "relaxed_in": "r²SCAN", "starting_structure": "a calculated one from the Alexandria database"}, "ground_state": {"method": "r²SCAN", "program": "dft", "energy_above_hull_meV_per_atom": 42, "magnetic_order": "none"}, "notes_on_the_results": {"notes": ["By Löwdin's projections, In's p orbital along the axis of Vzz holds 0.85 electrons, and the two across it 0.71 each on average. These counts move charge from anions to cations, so they compare only between sites with like neighbours, and to about 0.03 electron. In our tests an imbalance of under 0.2 electron followed the gradient poorly.", "At Y and Rh, a coarser mesh of k-points may change the gradient by up to a quarter, or by 0.04 × 10²¹ V/m² where it is small."]}, "run_times": {"this_property": ["r²SCAN single point with electric field gradients (8 atoms, 2,662 k-points): 18 s on 16 vCPUs (AMD EPYC).", "r²SCAN single point with electric field gradients (8 atoms, 1,377 k-points): 32 s on 4 vCPUs (AMD EPYC).", "r²SCAN single point (8 atoms, 637 k-points): 25 s on 4 vCPUs (AMD EPYC).", "Together these used 8.6 vCPU-minutes."]}}